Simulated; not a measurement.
{"formula": "Ta6V7", "space_group": "R-3m", "property": "plasma frequency and Fermi velocity", "method": {"name": "r²SCAN", "program": "The DFT code and BoltzTraP2 26.3.1", "known_error": "In our tests on 28 metals, its plasma frequencies missed the measured ones by 13% in the median and were mostly too high, most of all in the magnets Fe and FeSn, at 1.7 and 2.6 times the measured."}, "notes": ["BoltzTraP2 interpolated the bands from 2128 irreducible k-points. The sums over the Fermi surface are at 300 K, without spin–orbit coupling. The plasma frequency is Drude's, unscreened. All electrons are taken to have one mean free path λ, which isn't calculated. Correlations that make electrons heavier are left out."], "structure": {"cell": {"a": 5.014, "c": 27.91}, "sites": [["Ta", "6c", 0, 0, 0.1672], ["Ta", "6c", 0, 0, 0.3513], ["Ta", "6c", 0, 0, 0.4543], ["V", "3a", 0, 0, 0], ["V", "18h", 0.1657, 0.8343, 0.7408]], "relaxed_in": "r²SCAN", "starting_structure": "a calculated one from the Open Quantum Materials Database"}, "values": {"plasma_frequency_eV": 2.62, "rms_fermi_velocity_1e5_m_per_s": 1.91, "resistivity_times_mean_free_path_1e-16_ohm_m2": 15.6, "lowest_plasma_frequency_eV": 2.09, "highest_plasma_frequency_eV": 2.85, "resistivity_times_mean_free_path_along_best_axis_1e-16_ohm_m2": 13.8, "resistivity_times_mean_free_path_along_worst_axis_1e-16_ohm_m2": 21.0}, "ground_state": {"method": "r²SCAN", "program": "dft", "energy_above_hull_meV_per_atom": 20, "magnetic_order": "none"}, "notes_on_the_results": {"notes": ["The plasma frequency is 2.85 eV in the ab plane and 2.09 along c, with a root mean square of 2.62. On their own k-mesh, these sums have 1.12 states per eV and atom at the Fermi level.", "The resistivity times λ is 13.8 × 10⁻¹⁶ Ω m² in the ab plane and 21.0 along c, with a harmonic mean of 15.6."]}, "run_times": {"this_property": ["r²SCAN single point with band energies, 10 runs (13 atoms, 256 k-points): from 9 s (bands at 50 k-points) to 37 s (bands at 1,064 k-points) on 16 vCPUs, summing to 4.3 min.", "BoltzTraP2, band interpolation and Boltzmann transport, 5 runs (13 atoms, 9 bands): from 5 s (50 irreducible k-points) to 42 s (2,128 irreducible k-points) on 4 vCPUs (AMD EPYC), summing to 65 s.", "Together these used 73 vCPU-minutes."]}}